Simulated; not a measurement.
{"formula": "Ca4Pd3Ga", "space_group": "Pmm2", "property": "relaxed structure and formation energy", "method": {"name": "r²SCAN", "program": "dft", "known_error": "On alloys and other crystals with few anions or none in our tests, it missed measured formation enthalpies by 0.05 eV per atom and volumes by 1.5% on average. Its competing phases and elements may have used any of our builds. Put on one zero, their energies agreed within 0.13 meV per atom in nine of ten, but about one magnetic run in fifty ended in another state."}, "notes": ["A learned potential took the relaxation's first steps, and DFT finished it. No distortion of lower symmetry was looked for, except any that an order of spins or orbitals brings, so the crystal may be unstable against one.", "The hull is built from a list of measured and predicted phases of these elements, in the same method. Most of those were relaxed by a learned potential and then loosely by DFT, which in a few left the potential's cell as it was.", "In our tests the cohesive energies of 22 transition metals missed by 0.4 eV per atom on average, and a compound carries its elements' errors in proportion.", "The states at the Fermi level are averaged over about 0.1 eV.", "A label such as Ca1 counts that element's sites, in the structure's order.", "The formation energy is relative to fcc Ca, fcc Pd (ferromagnetic in r²SCAN, unlike the real metal; the moments lower that metal by about 10 meV per Pd atom) and α-Ga.", "Our list of phases has no other structure of this formula, so none was compared."], "structure": {"cell": {"a": 4.06, "b": 4.372, "c": 10.933}, "sites": [["Ca", "1a", 0, 0, 0], ["Ca", "1b", 0, 0.5, 0.3005], ["Ca", "1c", 0.5, 0, 0.5135], ["Ca", "1d", 0.5, 0.5, 0.7805], ["Pd", "1a", 0, 0, 0.7243], ["Pd", "1b", 0, 0.5, 0.5702], ["Pd", "1c", 0.5, 0, 0.2056], ["Ga", "1d", 0.5, 0.5, 0.0899]], "relaxed_in": "r²SCAN", "before_relaxation": {"source": "a calculated one from the Alexandria database", "space_group": "Pmm2", "cell": {"a": 4.077, "b": 4.396, "c": 10.99}, "sites": [["Ca", "1a", 0, 0, 0], ["Ca", "1b", 0, 0.5, 0.2997], ["Ca", "1c", 0.5, 0, 0.5131], ["Ca", "1d", 0.5, 0.5, 0.7806], ["Pd", "1a", 0, 0, 0.726], ["Pd", "1b", 0, 0.5, 0.5685], ["Pd", "1c", 0.5, 0, 0.2084], ["Ga", "1d", 0.5, 0.5, 0.0873]]}}, "values": {"formation_energy_eV_per_atom": -0.653, "energy_above_hull_meV_per_atom": 51, "cohesive_energy_eV_per_atom": 3.59, "band_gap_eV": 0.0, "states_at_fermi_level_per_eV_per_atom": 0.32, "unenhanced_sommerfeld_coefficient_mJ_per_K2_per_mol_of_atoms": 0.75, "density_g_per_cm3": 4.7, "volume_Å3_per_atom": 24.26, "magnetic_order": "none", "dimensions_of_bonding": 3, "is_polar": true, "nearest_neighbours_Å": {"Pd–Ga": 2.53, "Pd–Pd": 2.76, "Ca–Pd": 2.95}, "neighbours": {"Ca1": "3 Pd (1 at 3.01 and 2 at 3.03 Å), 4 Ga at 3.14 Å and 4 Ca at 3.83 Å", "Ca2": "5 Pd (1 at 2.95 and 4 at 3.16 Å), 2 Ga at 3.07 Å and 4 Ca at 3.78 Å", "Ca3": "7 Pd (4 at 3.05, 2 at 3.07 and 1 at 3.37 Å) and 6 Ca (2 at 3.65 and 4 at 3.78 Å)", "Ca4": "6 Pd (4 at 3.05 and 2 at 3.07 Å), 1 Ga at 3.38 Å and 6 Ca (2 at 3.65 and 4 at 3.83 Å)", "Pd1 and Pd2": "2 Pd at 2.76 Å and 7 Ca at 2.95 to 3.07 Å", "Pd3": "2 Ga at 2.53 Å (120° apart) and 7 Ca (2 at 3.03, 4 at 3.16 and 1 at 3.37 Å)", "Ga": "2 Pd at 2.53 Å (120° apart) and 7 Ca (2 at 3.07, 4 at 3.14 and 1 at 3.38 Å)"}, "lowest_mixture_of_other_formulas": [{"formula": "Ca2Pd2Ga", "space_group": "C2/c", "share_of_atoms": 0.521, "formation_energy_eV_per_atom": -0.8, "structure_is_from": "the Materials Project"}, {"formula": "Ca3Pd2", "space_group": "R-3", "share_of_atoms": 0.312, "formation_energy_eV_per_atom": -0.621, "structure_is_from": "the Materials Project"}, {"formula": "Ca5Pd2Ga", "space_group": "I4/mcm", "share_of_atoms": 0.167, "formation_energy_eV_per_atom": -0.56, "structure_is_from": "Alexandria"}], "energy_above_that_mixture_meV_per_atom": 51}, "notes_on_the_results": {"notes": ["No lower state came from starting with parallel spins."]}, "run_times": {"relaxation_and_ground_state": ["The learned potential PET-MAD, first guess at the structure, which DFT may not use (8 atoms): 11 s on 4 vCPUs (AMD EPYC).", "r²SCAN single point, 5 runs (8 atoms): from 7 s (168 k-points, light settings) to 23 s (432 k-points) on 4 vCPUs (AMD EPYC), summing to 73 s.", "r²SCAN relaxation, 2 runs (8 atoms, 5 steps): 13 s (196 k-points) and 20 s (432 k-points) on 16 vCPUs (AMD EPYC).", "r²SCAN single point with band energies (8 atoms, 240 k-points, bands at 216 k-points): 15 s on 16 vCPUs (Intel Xeon).", "Together these used 18 vCPU-minutes."]}}